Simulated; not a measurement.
{"material": "NiAl(110) on BP(110) (zinc blende structure)", "family": "metal films on covalent crystals", "design": {"metal": "NiAl(110)", "substrate": "BP(110)"}, "interface": "NiAl(110) on BP(110) (zinc blende structure)", "metal_structure": "caesium chloride", "model": "A clean film on a clean face, at 0 K. It is strained to a common cell with at least six of its atoms to a layer, and never to a smaller one or a multiple of that, even where the two lattices match, so it usually meets the face at many different sites. The work of adhesion is the work to part them, or twice the metal's surface energy if that is less. The contact angle follows from it by the Young–Dupré equation.", "method": "r²SCAN+rVV10 with PAW at 450 eV, in the DFT code. The learned potential PET-MAD searched for the face's reconstruction and the film's placing, and DFT relaxed the lowest that it found, with the ceramic's lower half held and the film's outer layers rigid. There is no dipole correction. Each material's crystal and surface energy, and an insulator's band edges, were calculated once beforehand, and aren't among this design's timed runs.", "check_against_measurements": {"summary": "This method failed its check. The work of adhesion was compared with published wetting, mostly read at second hand. Nearly all is of liquid drops, whose works were divided by 0.78, the median ratio of the liquids' measured tensions to the calculated surface energies. On 27 pairs, changes were 0.65 J/m² off, where 0.45 was allowed and predicting none gives 0.61, and the values were 0.7 J/m² too high on average, perhaps because the measured faces were oxidised. Changes of metal on one crystal were 0.44 off, against 0.70, and changes of crystal 0.92, against 0.36. The angle was not scored, and the height and the barrier are unchecked. Only six of the listed crystals were compared, and no film of Sb, Bi or a compound.", "properties": {}}, "known_limit": "The work to part is the strained film's, while the metal's surface energy is the unstrained one. The contact angle, the cap on the work of adhesion and any interface energy therefore mix the two, and may be biased where the strain changes the film's area by over 5%, as it does in this cell. The size of that bias wasn't calculated.", "warnings": ["The film is perfectly ordered, and none of its elements is let gather at a face. Its contact angle is only formal."], "work_of_adhesion_J_per_m2": 2.09, "work_to_part_J_per_m2": 2.09, "work_to_part_before_sides_relax_J_per_m2": 3.13, "work_to_part_by_PET_MAD_J_per_m2": 1.65, "given_back_as_sides_relax_J_per_m2": {"film": 0.24, "ceramic": 0.79}, "contact_angle_degrees": 87, "metal_surface_energy_J_per_m2": 2.0, "ceramic_surface_energy_mean_of_both_faces_J_per_m2": 2.31, "first_layer_above_highest_ceramic_atom_angstrom": 1.94, "first_layer_to_nearest_ceramic_atom": {"Al–B": {"least_angstrom": 2.18, "mean_angstrom": 2.73, "film_atoms": 4, "film_atoms_near_the_least": 2, "near_means_within_angstrom": 0.35}, "Al–P": {"least_angstrom": 2.36, "mean_angstrom": 2.59, "film_atoms": 4, "film_atoms_near_the_least": 2, "near_means_within_angstrom": 0.35}, "Ni–B": {"least_angstrom": 2.14, "mean_angstrom": 2.62, "film_atoms": 4, "film_atoms_near_the_least": 2, "near_means_within_angstrom": 0.35}, "Ni–P": {"least_angstrom": 2.27, "mean_angstrom": 2.41, "film_atoms": 4, "film_atoms_near_the_least": 3, "near_means_within_angstrom": 0.35}}, "in_the_top_angstrom_of_a_cell_of_the_bare_face": "1 P and 1 B", "area_angstrom2": 43.5, "film_principal_strains": [-0.0291, -0.0291], "angle_as_laid_between_film_shortest_in_plane_bond_and_face_shortest_repeat_degrees": 0.0, "k_mesh": [5, 3, 1], "electron_barrier_with_HSE06_edges_eV": 1.19, "ceramic_HSE06_gap_on_its_mesh_eV": 1.99, "barrier_range_over_the_middle_atoms_eV": 0.23, "barrier_definition": "The bulk's HSE06 conduction edge, lined up on the electrostatic potential at the slab's middle atoms, less the slab's r²SCAN+rVV10 Fermi level. The range is the span of those atoms' line-ups. That span is between single sites of a thin, relaxed slab, and isn't the mean's error. In 173 test designs the innermost atoms alone moved the mean by at most about 0.25 eV.", "bulk_HSE06_and_r2SCAN_edges_seconds_on_16_CPUs": 7, "crystals": ["NiAl is indexed in Pm-3m, with a = 2.857 Å, as DFT relaxed it. It started from the Crystallography Open Database's entry 9008802, which PET-MAD relaxed first."], "structure_relaxed_by_PET_MAD": {"cell_angstrom": [[3.203, 4.53, 0.0], [-6.406, 4.53, 0.0], [0.0, 0.0, 27.296]], "elements": ["B", "B", "B", "P", "P", "P", "B", "B", "B", "P", "P", "P", "B", "B", "B", "P", "P", "P", "B", "B", "B", "P", "P", "P", "B", "B", "B", "P", "P", "P", "B", "B", "B", "P", "P", "P", "Al", "Al", "Al", "Al", "Ni", "Ni", "Ni", "Ni", "Al", "Al", "Al", "Al", "Ni", "Ni", "Ni", "Ni", "Al", "Al", "Al", "Al", "Ni", "Ni", "Ni", "Ni", "Al", "Al", "Al", "Al", "Ni", "Ni", "Ni", "Ni"], "positions_angstrom": [[-1.601, 6.545, 5.973], [-4.804, 6.545, 5.973], [-1.601, 2.015, 5.973], [-3.203, 5.601, 5.5], [0.0, 1.071, 5.5], [0.0, 5.601, 5.5], [-3.203, 4.529, 7.23], [-3.203, 9.059, 7.23], [0.0, 4.529, 7.23], [-4.805, 3.426, 7.231], [1.602, 3.426, 7.231], [-1.601, 3.426, 7.231], [-1.602, 6.795, 8.842], [1.602, 2.265, 8.842], [-1.602, 2.265, 8.842], [-3.203, 5.662, 8.842], [0.0, 1.132, 8.842], [0.0, 5.662, 8.842], [-3.205, 4.534, 10.47], [0.007, -0.003, 10.421], [-0.005, 4.533, 10.457], [-4.808, 3.392, 10.467], [1.608, 3.401, 10.439], [-1.608, 3.404, 10.439], [-1.61, 6.78, 12.076], [-4.801, 6.768, 12.009], [-1.599, 2.23, 11.997], [-3.199, 5.646, 12.131], [0.011, 1.152, 12.001], [-0.015, 5.679, 12.079], [-3.188, 4.453, 13.716], [-3.212, 9.043, 13.456], [-0.002, 4.529, 13.636], [-1.653, 7.925, 13.75], [1.601, 3.467, 13.56], [-1.54, 3.301, 13.618], [0.132, 6.96, 15.673], [-3.1, 9.315, 15.625], [1.703, 9.333, 15.635], [-1.442, 11.461, 15.633], [-0.621, 9.28, 15.747], [2.433, 7.011, 15.678], [-2.192, 7.049, 15.765], [0.848, 4.698, 15.633], [-1.499, 8.164, 17.762], [1.694, 5.872, 17.714], [0.105, 10.424, 17.75], [3.297, 8.144, 17.705], [0.906, 8.147, 17.724], [-2.303, 10.418, 17.669], [-0.716, 5.889, 17.761], [-3.911, 8.155, 17.646], [0.096, 7.021, 19.775], [-3.107, 9.286, 19.775], [1.698, 9.286, 19.775], [-1.506, 11.551, 19.775], [-0.705, 9.286, 19.775], [2.498, 7.021, 19.775], [-2.306, 7.021, 19.775], [0.897, 4.756, 19.775], [-1.506, 8.154, 21.796], [1.698, 5.889, 21.796], [0.096, 10.419, 21.796], [3.299, 8.154, 21.796], [0.897, 8.154, 21.796], [-2.306, 10.419, 21.796], [-0.705, 5.889, 21.796], [-3.908, 8.154, 21.796]]}, "structure_relaxed_by_DFT": {"cell_angstrom": [[3.203, 4.53, 0.0], [-6.406, 4.53, 0.0], [0.0, 0.0, 27.296]], "elements": ["B", "B", "B", "P", "P", "P", "B", "B", "B", "P", "P", "P", "B", "B", "B", "P", "P", "P", "B", "B", "B", "P", "P", "P", "B", "B", "B", "P", "P", "P", "B", "B", "B", "P", "P", "P", "Al", "Al", "Al", "Al", "Ni", "Ni", "Ni", "Ni", "Al", "Al", "Al", "Al", "Ni", "Ni", "Ni", "Ni", "Al", "Al", "Al", "Al", "Ni", "Ni", "Ni", "Ni", "Al", "Al", "Al", "Al", "Ni", "Ni", "Ni", "Ni"], "positions_angstrom": [[-1.601, 6.545, 5.973], [-4.804, 6.545, 5.973], [-1.601, 2.015, 5.973], [-3.203, 5.601, 5.5], [0.0, 1.071, 5.5], [0.0, 5.601, 5.5], [-3.203, 4.529, 7.23], [-3.203, 9.059, 7.23], [0.0, 4.529, 7.23], [-4.805, 3.426, 7.231], [1.602, 3.426, 7.231], [-1.601, 3.426, 7.231], [-1.602, 6.795, 8.842], [1.602, 2.265, 8.842], [-1.602, 2.265, 8.842], [-3.203, 5.662, 8.842], [0.0, 1.132, 8.842], [0.0, 5.662, 8.842], [-3.21, 4.537, 10.468], [0.004, 0.002, 10.423], [-0.006, 4.534, 10.45], [-4.81, 3.401, 10.464], [1.607, 3.409, 10.44], [-1.61, 3.412, 10.433], [-1.618, 6.781, 12.063], [-4.803, 6.78, 12.011], [-1.605, 2.238, 11.979], [-3.205, 5.65, 12.116], [0.007, 1.164, 11.996], [-0.017, 5.686, 12.057], [-3.195, 4.458, 13.686], [-3.211, 9.074, 13.48], [-0.016, 4.536, 13.606], [-1.652, 7.938, 13.711], [1.6, 3.491, 13.559], [-1.557, 3.332, 13.581], [0.152, 6.92, 15.661], [-3.071, 9.295, 15.64], [1.723, 9.31, 15.638], [-1.418, 11.427, 15.623], [-0.598, 9.245, 15.736], [2.448, 6.995, 15.598], [-2.167, 7.028, 15.726], [0.868, 4.652, 15.552], [-1.499, 8.151, 17.736], [1.706, 5.854, 17.668], [0.111, 10.413, 17.726], [3.306, 8.128, 17.656], [0.908, 8.129, 17.702], [-2.291, 10.404, 17.635], [-0.712, 5.88, 17.737], [-3.904, 8.137, 17.592], [0.094, 7.018, 19.744], [-3.11, 9.283, 19.744], [1.695, 9.283, 19.744], [-1.508, 11.548, 19.744], [-0.707, 9.283, 19.744], [2.496, 7.018, 19.744], [-2.309, 7.018, 19.744], [0.894, 4.753, 19.744], [-1.508, 8.15, 21.764], [1.695, 5.885, 21.764], [0.094, 10.415, 21.764], [3.297, 8.15, 21.764], [0.894, 8.15, 21.764], [-2.309, 10.415, 21.764], [-0.707, 5.885, 21.764], [-3.91, 8.15, 21.764]]}, "run_times": ["search of a film's placings with PET-MAD (68 atoms): 48 s on 16 vCPUs (Intel Xeon).", "r²SCAN+rVV10 relaxation of a slab, 5 runs (32 to 68 atoms): 26 to 116 s each on 16 vCPUs (AMD EPYC, Intel Xeon).", "r²SCAN+rVV10 levels of a slab (68 atoms): 36 s on 16 vCPUs (Intel Xeon)."]}